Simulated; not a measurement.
{"material": "amorphous SiO₂/largely crystalline HfO₂ with an oxide layer of 50% Ga and 50% Yb", "family": "dipole layers between amorphous silica and largely crystalline hafnia", "design": {"dopant": "Ga", "codopant": "Yb", "share": 50}, "added_cations_1e14_per_cm2": {"Ga": 3.63, "Yb": 3.63}, "method": "Learned potentials made this structure. NEP89 quenched the two films, and PET-MAD relaxed them, and then, with every mass set to 25 u, melted the middle of the stack at 5000 K, held it at 3200 K for 4.5 ps, cooled it to 1400 K in 9 ps and then to 100 K, and relaxed it. r²SCAN in VASP at 420 eV (PAW, Γ point, dipole correction) then relaxed it for up to 12 steps, towards 0.12 eV/Å. Atoms tagged 0 stayed where the potentials put them, and those tagged 2 moved as one body. A threshold shift is the vacuum step of a blank, which is the same stack with a layer of HfO₂, less this stack's. The learned potential is poor for open 4f shells, so it melted Lu in place of Yb, and only the DFT relaxation tells the two apart. There Yb is trivalent, with its 4f electrons held in the core, so their levels are left out of the gap. Our DFT code has no PAW file of Eu, Gd or Yb with 4f in the core, so VASP calculated these cells. The undoped ones are our DFT code's.", "check_against_measurements": "This method missed its check: for six elements, differences between mean shifts were 0.32 V off, where 0.25 was allowed and predicting no change gives 0.44. That supports a large change's direction, and not its size. The other quantities are unchecked. No measured shift was compared for Ga. No measured shift was compared for Yb.", "limits": "There is no silicon channel, gate metal or fixed charge, and the layer was put at the interface by hand. The potentials have no explicit long-range electrostatics. PET-MAD's energies favour large dipoles more than r²SCAN's do, so it probably exaggerates differences between layers. The slab's free faces can set its gap. The melt's height is fixed by an assumed volume for each oxide, which the added thickness mostly repeats.", "note": "This is one small glass. Its step scatters from glass to glass by 0.6 to 1.2 V, depending on the layer, so only the mean of many is a prediction. A state's shares are of its weight inside VASP's PAW spheres, and another division would give other shares.", "zero_of_the_shifts": "The blank only adds HfO₂ to HfO₂, which should shift nothing, yet its vacuum step lies 0.26 ± 0.05 V from that of the stack with no layer, for an unknown cause. So the zero of these shifts is unsure by about that much, and those from the blank were mostly more negative than the measured ones.", "threshold_shift_of_all_cells_V": {"mean": 0.029, "standard_error": 0.077, "cells": 128, "mean_from_the_stack_with_no_layer": 0.294}, "r2SCAN": {"vacuum_step_hafnia_less_silica_eV": -1.973, "slab_gap_eV": 4.068, "highest_filled_state_shares": {"O": 0.93, "Si": 0.01, "Hf": 0.0, "Yb": 0.06, "Ga": 0.0}, "lowest_empty_state_shares": {"O": 0.15, "Si": 0.0, "Hf": 0.83, "Yb": 0.0, "Ga": 0.01}, "threshold_shift_V": 0.115, "largest_force_left_eV_per_angstrom": 0.135, "dopants": {"Ga": {"effective_coordination_number": 4.3, "oxygen_bond_angstrom": 1.884, "share_of_its_oxygens_on_Si": 0.35, "share_of_its_oxygens_on_Hf": 0.71}, "Yb": {"effective_coordination_number": 4.64, "oxygen_bond_angstrom": 2.166, "share_of_its_oxygens_on_Si": 0.59, "share_of_its_oxygens_on_Hf": 0.41}}, "Si_O_Si_bridges": 39, "oxygens_on_one_Si": 18, "O_O_bonds": 0}, "structure_from_the_learned_potentials": {"cell_angstrom": [10.5, 10.5, 29.0], "elements": "O O Si O Si O O O O O Si Si O O O O O O O Si O O Si O O O O O Si O O O O Si O Si O Si O O Si O O O Si O O O Si O Si Si Si Si Si O O O O O O O O O Si Si Si Si O Si O Si Hf O O O Hf Hf O O O O O O Hf Hf O O O O O O O O O O O O O O O Hf Hf O O Hf Hf O O Hf Hf O O O Hf O O Hf Hf Hf O Hf O O O O O Hf O O Hf Hf O Hf O O O O Hf Hf O O Hf Hf Yb O O Ga O Yb O Yb O O O O O O Ga O Yb Ga Ga O", "tags": "00010011011110000011101100110101000001010110010010111111110011111000000011221221212122212111122122222211211112222122112211212112221121111212111211111111111111111111", "positions_angstrom": [[3.497, 2.172, 6.274], [4.709, 10.22, 8.601], [0.591, 2.062, 8.636], [7.602, 2.63, 9.384], [2.102, 1.363, 6.284], [1.678, 7.81, 5.176], [0.816, 2.039, 10.208], [3.678, 3.782, 12.135], [9.574, 1.588, 8.292], [8.815, 0.301, 10.316], [7.006, 4.062, 9.739], [9.455, 5.226, 11.438], [5.709, 3.899, 10.65], [1.025, 2.388, 5.618], [9.637, 4.157, 6.367], [4.038, 8.484, 5.828], [7.383, 0.137, 8.243], [5.687, 0.768, 6.434], [4.831, 8.211, 10.641], [4.665, 4.827, 11.438], [10.151, 6.336, 10.429], [10.448, 8.305, 8.909], [4.796, 1.043, 9.675], [8.098, 4.807, 10.697], [1.365, 6.654, 7.556], [8.922, 6.267, 7.987], [8.006, 7.887, 9.907], [2.282, 7.771, 9.893], [2.509, 8.99, 5.934], [10.429, 9.385, 11.849], [2.26, 10.498, 5.409], [3.597, 1.459, 10.706], [4.19, 7.248, 8.204], [8.236, 1.189, 9.111], [9.948, 6.637, 5.641], [6.011, 10.142, 7.575], [7.526, 5.428, 5.947], [3.893, 7.284, 9.805], [5.747, 3.474, 6.348], [4.327, 1.457, 13.311], [4.978, 2.168, 6.888], [9.426, 6.125, 12.808], [10.479, 4.003, 11.707], [4.911, 2.234, 8.531], [9.001, 5.64, 6.495], [7.971, 10.235, 12.495], [5.216, 6.1, 6.308], [1.629, 1.094, 7.832], [0.533, 2.481, 11.724], [0.963, 3.523, 7.996], [5.504, 6.99, 13.494], [9.275, 7.227, 9.255], [2.904, 0.906, 16.176], [3.451, 2.165, 12.19], [9.388, 0.088, 11.812], [3.836, 5.774, 10.416], [5.481, 5.707, 12.511], [9.921, 1.507, 12.385], [6.573, 4.87, 8.401], [2.074, 9.091, 7.486], [2.874, 9.992, 15.383], [6.072, 0.684, 10.552], [4.458, 1.444, 16.272], [7.962, 4.562, 16.221], [8.044, 3.054, 15.558], [6.244, 4.941, 6.794], [4.938, 7.596, 6.836], [1.471, 7.997, 8.482], [6.199, 8.6, 7.108], [1.042, 6.544, 5.957], [1.518, 5.007, 5.674], [0.704, 3.779, 6.393], [9.821, 8.831, 19.75], [6.165, 10.163, 14.903], [6.331, 6.458, 22.009], [9.831, 3.935, 21.819], [8.127, 5.724, 18.015], [8.081, 5.342, 22.301], [8.077, 9.222, 23.755], [9.093, 9.306, 17.841], [6.331, 3.933, 21.817], [6.153, 4.836, 18.13], [2.831, 6.457, 22.01], [1.039, 5.126, 20.173], [4.58, 5.343, 22.301], [1.079, 0.095, 22.287], [8.084, 6.783, 23.821], [8.499, 1.772, 16.522], [9.83, 1.214, 22.001], [1.218, 7.92, 19.57], [9.632, 1.821, 19.001], [10.083, 4.696, 18.056], [4.6, 5.164, 20.178], [4.578, 9.222, 23.759], [4.581, 6.782, 23.824], [0.342, 0.32, 17.012], [6.328, 9.186, 21.805], [4.579, 3.969, 23.77], [9.831, 6.46, 21.999], [4.578, 1.527, 23.816], [9.831, 9.189, 21.803], [6.331, 7.932, 23.392], [6.128, 3.713, 19.709], [6.371, 6.647, 14.83], [2.831, 9.183, 21.805], [10.15, 8.827, 16.126], [10.05, 3.622, 19.701], [1.448, 2.709, 19.285], [6.658, 1.915, 19.002], [1.079, 5.343, 22.3], [9.831, 7.93, 23.386], [1.081, 3.969, 23.772], [1.08, 1.526, 23.818], [4.297, 2.786, 19.21], [2.831, 7.932, 23.392], [2.83, 1.21, 22.0], [9.38, 6.966, 19.216], [4.716, 6.49, 18.315], [9.83, 2.676, 23.399], [6.33, 2.675, 23.397], [9.41, 3.128, 14.662], [10.406, 1.482, 15.377], [8.079, 3.968, 23.773], [9.533, 6.752, 16.615], [2.829, 3.933, 21.816], [8.102, 4.554, 19.87], [2.742, 5.5, 18.17], [4.579, 0.094, 22.285], [1.076, 6.782, 23.821], [6.33, 1.21, 22.003], [8.092, 0.62, 18.312], [2.824, 4.115, 19.674], [8.08, 1.527, 23.82], [0.784, 6.41, 18.265], [1.057, 10.317, 20.031], [3.992, 7.467, 13.823], [6.284, 10.23, 17.735], [1.079, 9.221, 23.758], [2.773, 8.062, 15.307], [8.08, 0.096, 22.286], [1.85, 1.953, 15.57], [4.189, 10.473, 20.065], [4.808, 0.927, 18.483], [2.83, 2.676, 23.395], [6.659, 9.168, 10.865], [1.05, 7.784, 14.25], [2.783, 0.644, 17.819], [5.494, 1.374, 14.687], [6.696, 2.717, 14.768], [8.472, 6.151, 14.802], [1.37, 7.846, 16.866], [0.663, 7.589, 12.206], [6.724, 7.208, 17.975], [4.053, 7.875, 19.4], [4.31, 7.545, 16.614], [8.325, 10.243, 20.128], [10.009, 10.237, 14.667], [1.855, 2.163, 12.574], [7.431, 9.342, 13.907], [6.444, 8.163, 12.814], [6.255, 8.531, 16.414], [2.777, 9.045, 19.93], [1.015, 1.029, 18.617], [8.298, 8.347, 15.176]]}, "structure_after_r2SCAN": {"cell_angstrom": [10.5, 10.5, 29.0], "elements": "O O Si O Si O O O O O Si Si O O O O O O O Si O O Si O O O O O Si O O O O Si O Si O Si O O Si O O O Si O O O Si O Si Si Si Si Si O O O O O O O O O Si Si Si Si O Si O Si Hf O O O Hf Hf O O O O O O Hf Hf O O O O O O O O O O O O O O O Hf Hf O O Hf Hf O O Hf Hf O O O Hf O O Hf Hf Hf O Hf O O O O O Hf O O Hf Hf O Hf O O O O Hf Hf O O Hf Hf Yb O O Ga O Yb O Yb O O O O O O Ga O Yb Ga Ga O", "tags": "00010011011110000011101100110101000001010110010010111111110011111000000011221221212122212111122122222211211112222122112211212112221121111212111211111111111111111111", "positions_angstrom": [[3.497, 2.172, 6.274], [4.709, 10.22, 8.601], [0.591, 2.062, 8.636], [7.571, 2.612, 9.375], [2.102, 1.363, 6.284], [1.678, 7.81, 5.176], [0.77, 2.051, 10.219], [3.695, 3.739, 12.176], [9.574, 1.588, 8.292], [8.827, 0.33, 10.328], [6.979, 4.042, 9.73], [9.418, 5.195, 11.452], [5.688, 3.89, 10.648], [1.025, 2.388, 5.618], [9.637, 4.157, 6.367], [4.038, 8.484, 5.828], [7.383, 0.137, 8.243], [5.687, 0.768, 6.434], [4.826, 8.144, 10.662], [4.627, 4.803, 11.426], [10.122, 6.319, 10.453], [10.448, 8.305, 8.909], [4.793, 1.036, 9.672], [8.09, 4.759, 10.688], [1.365, 6.654, 7.556], [8.922, 6.267, 7.987], [8.012, 7.88, 9.95], [2.281, 7.764, 9.885], [2.509, 8.99, 5.934], [10.409, 9.38, 11.877], [2.26, 10.498, 5.409], [3.588, 1.454, 10.696], [4.19, 7.248, 8.204], [8.236, 1.189, 9.111], [9.948, 6.637, 5.641], [6.011, 10.142, 7.575], [7.526, 5.428, 5.947], [3.873, 7.246, 9.802], [5.747, 3.474, 6.348], [4.248, 1.342, 13.315], [4.978, 2.168, 6.888], [9.334, 6.083, 12.83], [10.455, 3.988, 11.768], [4.911, 2.234, 8.531], [9.001, 5.64, 6.495], [7.932, 10.185, 12.477], [5.216, 6.1, 6.308], [1.629, 1.094, 7.832], [0.51, 2.46, 11.747], [0.963, 3.523, 7.996], [5.419, 6.986, 13.492], [9.27, 7.229, 9.257], [2.671, 0.739, 16.18], [3.433, 2.124, 12.193], [9.351, 0.075, 11.82], [3.775, 5.726, 10.4], [5.422, 5.734, 12.47], [9.918, 1.469, 12.448], [6.573, 4.87, 8.401], [2.074, 9.091, 7.486], [2.7, 9.824, 15.388], [6.053, 0.654, 10.567], [4.232, 1.262, 16.302], [7.746, 4.448, 16.266], [7.826, 2.928, 15.638], [6.244, 4.941, 6.794], [4.938, 7.596, 6.836], [1.471, 7.997, 8.482], [6.199, 8.6, 7.108], [1.042, 6.544, 5.957], [1.518, 5.007, 5.674], [0.704, 3.779, 6.393], [9.564, 8.572, 19.728], [6.189, 10.088, 14.997], [6.032, 6.103, 21.977], [9.532, 3.58, 21.788], [7.861, 5.499, 18.075], [7.782, 4.988, 22.27], [7.778, 8.867, 23.723], [8.907, 9.106, 17.845], [6.032, 3.579, 21.786], [5.894, 4.607, 18.146], [2.532, 6.102, 21.979], [0.763, 4.822, 20.159], [4.282, 4.989, 22.269], [0.78, -0.26, 22.255], [7.785, 6.428, 23.79], [8.304, 1.645, 16.592], [9.531, 0.86, 21.969], [0.955, 7.644, 19.501], [9.373, 1.533, 19.025], [9.793, 4.442, 18.052], [4.31, 4.864, 20.163], [4.279, 8.868, 23.727], [4.282, 6.427, 23.793], [0.142, 0.078, 16.93], [6.029, 8.831, 21.774], [4.28, 3.614, 23.739], [9.532, 6.105, 21.968], [4.28, 1.172, 23.784], [9.532, 8.834, 21.772], [6.033, 7.578, 23.36], [5.836, 3.45, 19.694], [6.202, 6.514, 14.848], [2.532, 8.829, 21.773], [9.996, 8.632, 16.13], [9.784, 3.357, 19.676], [1.168, 2.464, 19.223], [6.393, 1.67, 18.993], [0.781, 4.988, 22.268], [9.532, 7.576, 23.355], [0.782, 3.614, 23.74], [0.781, 1.172, 23.786], [4.028, 2.511, 19.225], [2.532, 7.577, 23.36], [2.531, 0.855, 21.968], [9.13, 6.715, 19.204], [4.468, 6.237, 18.274], [9.532, 2.321, 23.368], [6.031, 2.321, 23.366], [9.178, 2.999, 14.716], [10.135, 1.324, 15.375], [7.78, 3.614, 23.742], [9.447, 6.549, 16.637], [2.53, 3.578, 21.784], [7.824, 4.307, 19.884], [2.484, 5.248, 18.146], [4.28, -0.261, 22.254], [0.777, 6.427, 23.79], [6.031, 0.855, 21.972], [7.818, 0.364, 18.34], [2.548, 3.853, 19.639], [7.781, 1.172, 23.788], [0.52, 6.162, 18.185], [0.755, 10.028, 20.019], [3.881, 7.437, 13.83], [6.029, 9.977, 17.762], [0.78, 8.867, 23.726], [2.607, 7.908, 15.321], [7.781, -0.258, 22.254], [1.589, 1.759, 15.558], [3.9, 10.164, 20.026], [4.552, 0.671, 18.481], [2.531, 2.321, 23.364], [6.622, 9.13, 10.929], [0.831, 7.776, 14.298], [2.533, 0.441, 17.816], [5.338, 1.208, 14.747], [6.465, 2.618, 14.875], [8.314, 5.99, 14.814], [1.22, 7.642, 16.858], [0.574, 7.561, 12.228], [6.491, 6.979, 17.943], [3.83, 7.531, 19.463], [4.101, 7.37, 16.633], [8.028, 9.955, 20.117], [9.517, 10.109, 14.69], [1.841, 2.142, 12.568], [7.558, 9.369, 14.015], [6.404, 8.177, 12.926], [6.085, 8.309, 16.372], [2.523, 8.72, 19.888], [0.746, 0.757, 18.601], [8.161, 8.112, 15.252]]}, "run_times": ["melt and quench of 2 cells with the learned potential PET-MAD, 64 runs (164 atoms): 2,583 to 5,877 s each on 4 vCPUs (AMD EPYC, Intel Xeon).", "r²SCAN relaxation in VASP, 128 runs (164 atoms): 961 to 6,635 s each on 16 vCPUs (AMD EPYC, Intel Xeon).", "HSE06 single point in VASP, 4 runs (164 atoms): 1,147 to 1,885 s each on 16 vCPUs (AMD EPYC, Intel Xeon)."]}